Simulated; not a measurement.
{"formula": "WC", "space_group": "P-6m2", "property": "sound speeds, the Debye temperature, and rough estimates of the thermal conductivity", "method": {"name": "Christoffel's equation for sound, starting from the crystal as relaxed in BEEF-vdW", "program": "VASP 6.6.1", "run_in": "BEEF-vdW", "by_quantity": ["Debye temperature, longitudinal speed of sound, transverse speed of sound: BEEF-vdW, from the elastic constants"], "in_general": "The elastic constants, from strained cells in the ground state's own method, give the speeds and the Debye temperature. Cahill's model gives the conductivity of a glass, and Slack's formula a rough one for the crystal, with no scattering calculated and the anharmonicity guessed from Poisson's ratio. In our test on 51 measured crystals, with r²SCAN's elastic constants, Slack's was typically off by a factor of 2.6, either way. The ground state's own program gives the stresses. Our own scripts fit the elastic constants to them, and apply the published formulas."}, "values": {"longitudinal_sound_speed_of_a_polycrystal_in_km/s": 7.01, "shear_sound_speed_of_a_polycrystal_in_km/s": 4.27, "Debye_mean_of_the_sound_speeds_in_km/s": 4.7, "highest_sound_speed_in_any_direction_in_km/s": 7.8, "lowest_sound_speed_in_any_direction_in_km/s": 3.9, "acoustic_impedance_of_a_polycrystal_in_MRayl": 108.2, "Debye_temperature_from_the_elastic_constants_in_K": 639, "least_lattice_thermal_conductivity_at_300_K_by_Cahill's_model_in_W/(m_K)": 1.41, "lattice_thermal_conductivity_at_300_K_by_Slack's_formula_in_W/(m_K)": null}, "structure": {"cell": {"a": 2.921, "c": 2.849}, "sites": [["W", "1a", 0, 0, 0], ["C", "1d", "1/3", "2/3", 0.5]], "relaxed_in": "BEEF-vdW", "starting_structure": "a measured one from the Crystallography Open Database"}, "notes_on_the_results": {"notes": ["Sound, from the elastic constants by VASP's BEEF-vdW: in a polycrystal 7.01 km/s lengthwise and 4.27 in shear, from a bulk modulus of 382 GPa, a shear modulus of 282 GPa and a density of 15.45 g/cm³. Its acoustic impedance is 108.2 MRayl.", "The three waves' speeds in km/s are 6.73, 4.41 and 3.90 along a; 7.80, 4.41 and 4.41 along c. Over all directions they range from 3.90 to 7.80.", "Debye temperature: 639 K, from a mean speed of 4.70 km/s, which is over the single crystal's directions and weights the slowest waves most.", "Cahill's model gives 1.41 W/(m K) at 300 K for the conductivity that its lattice would have as a glass, which is roughly the least that it could have.", "In BEEF-vdW it is a metal, whose electrons carry and scatter heat, so Slack's estimate is left out."]}, "run_times": {"this_calculation": ["The learned potential PET-OMat, finite-difference Hessian to precondition DFT's relaxation, 4 runs (2 atoms): 1 to 8 s each on 4 vCPUs (Intel Xeon), summing to 18 s.", "VASP, BEEF-vdW relaxation in a fixed cell for the elastic constants, 4 runs (2 atoms, 22,736 k-points): from 65 s (1 step) to 13 min (3 steps) on 16 vCPUs (AMD EPYC), summing to 24 min.", "Together these used 6.4 vCPU-hours."]}}